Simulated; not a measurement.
{"formula": "LaRuGeN", "space_group": "P4/nmm", "property": "plasma frequency and Fermi velocity", "method": {"name": "r²SCAN", "program": "The DFT code and BoltzTraP2 26.3.1", "known_error": "In our tests on 28 metals, its plasma frequencies missed the measured ones by 13% in the median and were mostly too high, most of all in the magnets Fe and FeSn, at 1.7 and 2.6 times the measured."}, "notes": ["BoltzTraP2 interpolated the bands from 918 irreducible k-points. The sums over the Fermi surface are at 300 K, without spin–orbit coupling. The plasma frequency is Drude's, unscreened. All electrons are taken to have one mean free path λ, which isn't calculated. Correlations that make electrons heavier are left out."], "values": {"plasma_frequency_eV": 2.61, "rms_fermi_velocity_1e5_m_per_s": 3.72, "resistivity_times_mean_free_path_1e-16_ohm_m2": 27.9, "lowest_plasma_frequency_eV": 1.8, "highest_plasma_frequency_eV": 2.93, "resistivity_times_mean_free_path_along_best_axis_1e-16_ohm_m2": 21.9, "resistivity_times_mean_free_path_along_worst_axis_1e-16_ohm_m2": 62.4}, "structure": {"origin_choice": 2, "cell": {"a": 4.043, "c": 8.526}, "sites": [["La", "2c", 0.25, 0.25, 0.3462], ["Ru", "2a", 0.75, 0.25, 0], ["Ge", "2c", 0.25, 0.25, 0.8464], ["N", "2c", 0.25, 0.25, 0.6221]], "relaxed_in": "r²SCAN", "starting_structure": "a calculated one from the Alexandria database"}, "ground_state": {"method": "r²SCAN", "program": "dft", "energy_above_hull_meV_per_atom": 1, "magnetic_order": "none"}, "notes_on_the_results": {"notes": ["The plasma frequency is 2.93 eV in the ab plane and 1.80 along c, with a root mean square of 2.61. On their own k-mesh, these sums have 0.33 states per eV and atom at the Fermi level.", "The resistivity times λ is 21.9 × 10⁻¹⁶ Ω m² in the ab plane and 62.4 along c, with a harmonic mean of 27.9."]}, "run_times": {"this_property": ["r²SCAN single point with band energies, 2 runs (8 atoms, 294 k-points): 14 s (bands at 65 k-points) and 16 s (bands at 147 k-points) on 4 vCPUs (AMD EPYC).", "r²SCAN single point with band energies, 5 runs (8 atoms, 294 k-points): from 7 s (bands at 360 k-points) to 22 s (bands at 320 k-points) on 16 vCPUs, summing to 64 s.", "BoltzTraP2, band interpolation and Boltzmann transport, 4 runs (8 atoms, 4 bands): from 3 s (147 irreducible k-points) to 7 s (918 irreducible k-points) on 4 vCPUs (Intel Xeon), summing to 18 s.", "Together these used 20 vCPU-minutes."]}}